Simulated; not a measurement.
{"molecule": "HfCp(OMe)2", "what": "How (cyclopentadienyl)dimethoxohafnium ionises, takes up an electron and breaks into ions, in the gas", "formula": "C7H11HfO2", "ligands": {"Cp": "cyclopentadienyl", "OMe": "methoxo"}, "about": "Each species is calculated as one molecule in vacuum, in its lowest form found. Molecules are chosen to fill series, and some have never been made.", "series": ["The ions of MCp(OMe)2, in the gas", "The ions of Hf(OMe)2X, in the gas", "The ions of HfCpX2, in the gas", "The ions of HfCpₙ(OMe)2, in the gas", "The ions of HfCp₃₋ₙ(OMe)ₙ, in the gas", "The ions of HfCp(OMe)ₙ, in the gas", "Ions by the loss of Cp from MCp(OMe)2, in the gas", "Ions by the loss of X from Hf(OMe)2X, in the gas", "Ions by the loss of Cp from HfCpX2, in the gas", "Ions by the loss of Cp from HfCp(OMe)ₙ, in the gas", "Ions by the loss of OMe from MCp(OMe)2, in the gas", "Ions by the loss of OMe from Hf(OMe)2X, in the gas", "Ions by the loss of X from HfCpX2, in the gas", "Ions by the loss of OMe from HfCpₙ(OMe)2, in the gas", "Ions by the loss of OMe from HfCp₃₋ₙ(OMe)ₙ, in the gas", "Ions by the loss of OMe from HfCp(OMe)ₙ, in the gas"], "method": {"program": "PySCF 2.15.1, with density fitting. Our own code converges most of its orbitals, by direct minimisation, moves the atoms, and does some of its sums in a faster order.", "structures": "Relaxed in ωB97X-D3(BJ) and def2-TZVP (def2-SVP on C and H past 12 atoms), with core potentials beyond Kr, and with diffuse s and p functions for an anion. Differences of its forces gave the harmonic vibrations. Hirshfeld's charges and spins rest on spherical, spin-restricted Hartree–Fock atoms in their ground configurations, with fractional fillings.", "search": "A neutral's shapes, conformers and spins were searched with the learned potential OrbMol-v2, and then with DFT. Each ion was relaxed in its likely spins, first in def2-SVP, from the neutral's structure, from forms that the potential proposed and, with up to 8 atoms, from stretched and bent ones. It's the lowest form that any start reached, even if its bonds changed. Other isomers weren't searched for, and may lie lower.", "energies": "Differences of single points on those structures, with all electrons and scalar relativity (X2C), in x2c-TZVPPall with diffuse s, p and d functions (on H, x2c-TZVPall with a diffuse s). Each electronic state is the lowest found in ωB97X-D3(BJ), and the other methods start from it. Open shells are unrestricted, and so is a singlet where that was found to lower it. The main method is ωB97M-V, whose VV10 term is added after convergence, and B2GP-PLYP is a double hybrid. Each species has the spin that is lowest in ωB97M-V, unless all three other functionals put another lower. PBE0, and r²SCAN more so, tend to spread a hole or an extra electron too widely, which makes such ions too stable. An anion counts only if it holds its electron, in ωB97M-V and at its own structure, since the energy of one that doesn't depends on the basis.", "shared_terms": "Every method's value includes the same spin–orbit shift, from two-component X2C with Boettger's screening, in a split-valence basis, with 30% exact and 70% non-collinear Slater exchange, whose spin part is scaled where a transition metal's spin would otherwise change. In tests that scaling itself lowered a state by up to 0.14 eV (2% of an ionisation energy), and which states had it isn't recorded. The shift can also miss much of a degenerate level's lowering, which matters most in small radicals of heavy metals. Adiabatic values and thresholds are for 0 K, with the same unscaled zero-point energies. Vertical ones have none. An affinity is positive where the anion lies below the neutral.", "neutrals_whose_search_was_refined_in_PBE0-D3(BJ)_in_dft": ["HfCp(OMe)2", "Cp", "OCH3"]}, "checks_against_measurements": ["On 24 measured vertical ionisation energies of transition metals' compounds (d⁰ and d¹⁰ halides and oxides, metallocenes and two carbonyls), ωB97M-V is off by a mean of 0.22 eV (2.3%), which passes the limit of 5% that was set beforehand, as do its trends. It had no case like this one, so this counts as unchecked.", "On 23 measured adiabatic ionisation energies of transition metals' compounds (small oxides, carbonyls, Cp compounds and three monofluorides), ωB97M-V is off by a mean of 0.22 eV (2.9%), which passes the limit of 5% that was set beforehand, as do its trends. It had no case like this one, so this counts as unchecked.", "On 36 measured adiabatic electron affinities of transition metals' compounds (mostly oxides and carbonyls, with only two halides), ωB97M-V is off by a mean of 0.20 eV (9.8%), which passes the limit of 12% that was set beforehand, as do its trends. It had no case like this one, so this counts as unchecked.", "On 14 measured vertical detachment energies (two thirds of them of metal halides' closed-shell anions), ωB97M-V is off by a mean of 0.13 eV (2.7%), but that is too few to judge. It gave no value for 1 more. Its mean signed error is -2.0%, and its largest is 0.22 eV. Its differences between related molecules are 17% off, and 5 of the 5 that are clearly not zero have the right sign. The other methods' mean errors are PBE0-D3(BJ) 11.1% on 14, r²SCAN-D4 15.0% on 14, B2GP-PLYP-D3(BJ) 5.4% on 14, CCSD(T) 1.2% on 14.", "On 16 measured thresholds of dissociative ionisation (of halomethanes, three hydrides and three carbonyls), ωB97M-V is off by a mean of 0.25 eV (2.1%), which passes the limit of 3% that was set beforehand, as do its trends. It had no case like this one, so this counts as unchecked.", "Vertical affinities and the other thresholds have no check of their own."], "check_of_the_search": "120 of these molecules, of up to 25 atoms, were drawn at random and calculated again from other starts, with twice the search. Of 63 main-group ones, 59 kept their ionisation energies and adiabatic affinity within 0.05 eV (about 0.5% of an ionisation energy), and in 1 a value changed by over 0.2 eV or only one search found the ion. Of 57 with a transition metal, 54 kept their ionisation energies and adiabatic affinity within 0.05 eV (about 0.5% of an ionisation energy), and in none a value changed by over 0.2 eV or only one search found the ion.", "check_in_a_second_code": "Psi4 1.11 repeated ωB97M-V's single points for 56 small molecules drawn at random, from its own first guess and with no search for the electronic state. Of 99 adiabatic ionisation energies and affinities, 88 agree within 0.02 eV (about 0.2% of an ionisation energy, or 1% of an affinity), and 9 differ by over 0.1 eV. In 8 of those Psi4's total energies are the higher, as they would be if it stopped in a higher state. The median difference is 0.3 meV. ", "doubts": ["Some of these results are doubtful; see the notes after them."], "ionisation": {"vertical_ionisation_energy": {"eV": {"ωB97M-V": 5.72, "PBE0-D3(BJ)": 5.77, "r²SCAN-D4": 5.85, "B2GP-PLYP-D3(BJ)": 5.68}, "agreement": "They agree on its sign, and span 0.17 eV (3% of ωB97M-V's).", "of_which_eV": {"spin–orbit": 0.0}}, "adiabatic_ionisation_energy": {"eV": {"ωB97M-V": 5.59, "PBE0-D3(BJ)": 5.65, "r²SCAN-D4": 5.72, "B2GP-PLYP-D3(BJ)": 5.57}, "agreement": "They agree on its sign, and span 0.15 eV (3% of ωB97M-V's).", "of_which_eV": {"zero-point": 0.04, "spin–orbit": -0.01}}, "the_ion's_relaxation_from_the_neutral's_structure_in_ωB97M-V_eV": -0.15, "the_orbital_that_is_emptied_in_ωB97M-V": {"percent_on": {"Hf 5d": 62, "Hf 6s": 28, "C 2p": 5, "beyond the free atoms' filled and partly filled shells": 4}, "rms_radius_Å": 1.8, "without_that_electron_it_is_a": "singlet"}}, "attachment": {"adiabatic_electron_affinity": {"eV": {"ωB97M-V": -0.01, "PBE0-D3(BJ)": 0.0, "r²SCAN-D4": -0.01, "B2GP-PLYP-D3(BJ)": 0.11}, "agreement": "They leave its sign open, as one is within 0.05 eV of zero, and span 0.12 eV.", "of_which_eV": {"zero-point": 0.08, "spin–orbit": 0.0}}, "anion's_vertical_detachment_energy": {"eV": {"ωB97M-V": 0.03, "PBE0-D3(BJ)": 0.04, "r²SCAN-D4": 0.03, "B2GP-PLYP-D3(BJ)": 0.16}, "agreement": "They leave its sign open, as one is within 0.05 eV of zero, and span 0.13 eV.", "of_which_eV": {"spin–orbit": 0.01}}, "the_extra_electron's_orbital_in_the_relaxed_anion_in_ωB97M-V": {"percent_on": {"Hf 5d": 50, "Hf 6s": 32, "C 2p": 9, "beyond the free atoms' filled and partly filled shells": 8}, "rms_radius_Å": 2.5, "without_that_electron_it_is_a": "doublet"}, "notes": ["At the neutral's structure, HfCp(OMe)2⁻ isn't bound in these calculations, so no vertical affinity is given.", "In ωB97M-V the anion lies above the neutral and a free electron, so it's at best metastable."]}, "breaking": {"a_threshold_is": "The least energy that an electron has to bring, for two parts at rest in their lowest forms. An ion can appear later than that, since no barrier or rate of breaking is calculated, and attachment happens only at the molecule's resonances, which aren't calculated either. A negative threshold means that the step gives out energy. To break a bond into neutrals or an ion pair, an electron usually has to excite the molecule first, which can take several eV more than the energy given. Only the breaks that are listed were calculated, and another, such as one within a ligand or the loss of H2 or HX, may need less.", "breaks": [{"parts": [{"species": "Hf(OMe)2", "name": "dimethoxohafnium", "spins": {"Hf(OMe)2": "singlet", "Hf(OMe)2⁺": "doublet", "Hf(OMe)2⁻": "doublet"}, "in_ωB97M-V_eV": {"adiabatic ionisation energy": 6.32, "adiabatic electron affinity": 0.1}}, {"species": "Cp", "name": "cyclopentadienyl radical", "spins": {"Cp": "doublet", "Cp⁺": "triplet", "Cp⁻": "singlet"}, "in_ωB97M-V_eV": {"adiabatic ionisation energy": 8.32, "adiabatic electron affinity": 1.78}}], "thresholds": [{"bond dissociation energy at 0 K": "HfCp(OMe)2 → Hf(OMe)2 + Cp", "eV": {"ωB97M-V": 4.08, "PBE0-D3(BJ)": 4.25, "r²SCAN-D4": 4.51, "B2GP-PLYP-D3(BJ)": 4.23}, "agreement": "They agree on its sign, and span 0.43 eV (11% of ωB97M-V's).", "of_which_eV": {"zero-point": -0.16, "spin–orbit": 0.05}}, {"dissociative ionisation": "e⁻ + HfCp(OMe)2 → Hf(OMe)2⁺ + Cp + 2 e⁻", "eV": {"ωB97M-V": 10.41, "PBE0-D3(BJ)": 10.26, "r²SCAN-D4": 10.25, "B2GP-PLYP-D3(BJ)": 10.38}, "agreement": "They agree on its sign, and span 0.16 eV (2% of ωB97M-V's).", "of_which_eV": {"zero-point": -0.13, "spin–orbit": 0.01}, "dissociation_energy_of_HfCp(OMe)2⁺_into_these_in_ωB97M-V_eV": 4.81}, {"dissociative ionisation": "e⁻ + HfCp(OMe)2 → Hf(OMe)2 + Cp⁺ + 2 e⁻", "eV": {"ωB97M-V": 12.4, "PBE0-D3(BJ)": 12.5, "r²SCAN-D4": 12.71, "B2GP-PLYP-D3(BJ)": 12.41}, "agreement": "They agree on its sign, and span 0.31 eV (3% of ωB97M-V's).", "of_which_eV": {"zero-point": -0.08, "spin–orbit": 0.05}, "dissociation_energy_of_HfCp(OMe)2⁺_into_these_in_ωB97M-V_eV": 6.81}, {"dissociative attachment": "e⁻ + HfCp(OMe)2 → Hf(OMe)2⁻ + Cp", "eV": {"ωB97M-V": 3.98, "PBE0-D3(BJ)": 3.99, "r²SCAN-D4": 4.02, "B2GP-PLYP-D3(BJ)": 4.13}, "agreement": "They agree on its sign, and span 0.15 eV (4% of ωB97M-V's).", "of_which_eV": {"zero-point": -0.22, "spin–orbit": -0.02}, "dissociation_energy_of_HfCp(OMe)2⁻_into_these_in_ωB97M-V_eV": 3.97}, {"dissociative attachment": "e⁻ + HfCp(OMe)2 → Hf(OMe)2 + Cp⁻", "eV": {"ωB97M-V": 2.3, "PBE0-D3(BJ)": 2.52, "r²SCAN-D4": 2.82, "B2GP-PLYP-D3(BJ)": 2.39}, "agreement": "They agree on its sign, and span 0.52 eV (23% of ωB97M-V's).", "of_which_eV": {"zero-point": -0.15, "spin–orbit": 0.05}, "dissociation_energy_of_HfCp(OMe)2⁻_into_these_in_ωB97M-V_eV": 2.29}, {"ion pair": "e⁻ + HfCp(OMe)2 → Hf(OMe)2⁺ + Cp⁻ + e⁻", "eV": {"ωB97M-V": 8.62, "PBE0-D3(BJ)": 8.53, "r²SCAN-D4": 8.56, "B2GP-PLYP-D3(BJ)": 8.55}, "agreement": "They agree on its sign, and span 0.09 eV (1% of ωB97M-V's).", "of_which_eV": {"zero-point": -0.13, "spin–orbit": 0.01}}]}, {"parts": [{"species": "HfCp(OMe)", "name": "(cyclopentadienyl)(methoxo)hafnium", "spins": {"HfCp(OMe)": "singlet", "HfCp(OMe)⁺": "doublet", "HfCp(OMe)⁻": "doublet"}, "in_ωB97M-V_eV": {"adiabatic ionisation energy": 5.97, "adiabatic electron affinity": 0.2}}, {"species": "OCH3", "name": "methoxy radical", "spins": {"OCH3": "doublet", "OCH3⁺": "singlet", "OCH3⁻": "singlet"}, "in_ωB97M-V_eV": {"adiabatic ionisation energy, to OCH3⁺ (rearranged)": 7.17, "adiabatic electron affinity": 1.46}, "notes": ["OCH3⁺ has 1 stretched or broken C–H bond (1.89 Å) and 1 new O–H contact at a bonding distance (0.98 Å).", "In the search's def2-SVP, the lowest form with the neutral's bonds is a triplet 3.5 eV higher, which may not be a minimum."]}], "thresholds": [{"bond dissociation energy at 0 K": "HfCp(OMe)2 → HfCp(OMe) + OCH3", "eV": {"ωB97M-V": 4.9, "PBE0-D3(BJ)": 4.92, "r²SCAN-D4": 5.03, "B2GP-PLYP-D3(BJ)": 5.14}, "agreement": "They agree on its sign, and span 0.24 eV (5% of ωB97M-V's).", "of_which_eV": {"zero-point": -0.14, "spin–orbit": -0.03}}, {"dissociative ionisation": "e⁻ + HfCp(OMe)2 → HfCp(OMe)⁺ + OCH3 + 2 e⁻", "eV": {"ωB97M-V": 10.87, "PBE0-D3(BJ)": 10.71, "r²SCAN-D4": 10.81, "B2GP-PLYP-D3(BJ)": 10.95}, "agreement": "They agree on its sign, and span 0.24 eV (2% of ωB97M-V's).", "of_which_eV": {"zero-point": -0.1, "spin–orbit": 0.01}, "dissociation_energy_of_HfCp(OMe)2⁺_into_these_in_ωB97M-V_eV": 5.28}, {"dissociative ionisation": "e⁻ + HfCp(OMe)2 → HfCp(OMe) + OCH3⁺ (rearranged) + 2 e⁻", "eV": {"ωB97M-V": 12.08, "PBE0-D3(BJ)": 12.29, "r²SCAN-D4": 12.47, "B2GP-PLYP-D3(BJ)": 12.31}, "agreement": "They agree on its sign, and span 0.39 eV (3% of ωB97M-V's).", "of_which_eV": {"zero-point": -0.03, "spin–orbit": -0.03}, "dissociation_energy_of_HfCp(OMe)2⁺_into_these_in_ωB97M-V_eV": 6.48}, {"dissociative attachment": "e⁻ + HfCp(OMe)2 → HfCp(OMe)⁻ + OCH3", "eV": {"ωB97M-V": 4.7, "PBE0-D3(BJ)": 4.63, "r²SCAN-D4": 4.7, "B2GP-PLYP-D3(BJ)": 4.86}, "agreement": "They agree on its sign, and span 0.23 eV (5% of ωB97M-V's).", "of_which_eV": {"zero-point": -0.21, "spin–orbit": 0.0}, "dissociation_energy_of_HfCp(OMe)2⁻_into_these_in_ωB97M-V_eV": 4.69}, {"dissociative attachment": "e⁻ + HfCp(OMe)2 → HfCp(OMe) + OCH3⁻", "eV": {"ωB97M-V": 3.44, "PBE0-D3(BJ)": 3.55, "r²SCAN-D4": 3.65, "B2GP-PLYP-D3(BJ)": 3.64}, "agreement": "They agree on its sign, and span 0.21 eV (6% of ωB97M-V's).", "of_which_eV": {"zero-point": -0.17, "spin–orbit": -0.03}, "dissociation_energy_of_HfCp(OMe)2⁻_into_these_in_ωB97M-V_eV": 3.42}, {"ion pair": "e⁻ + HfCp(OMe)2 → HfCp(OMe)⁺ + OCH3⁻ + e⁻", "eV": {"ωB97M-V": 9.41, "PBE0-D3(BJ)": 9.33, "r²SCAN-D4": 9.42, "B2GP-PLYP-D3(BJ)": 9.45}, "agreement": "They agree on its sign, and span 0.12 eV (1% of ωB97M-V's).", "of_which_eV": {"zero-point": -0.13, "spin–orbit": 0.01}}]}], "notes": ["In ωB97M-V the lowest dissociative ionisation here is e⁻ + HfCp(OMe)2 → Hf(OMe)2⁺ + Cp + 2 e⁻, at 10.41 eV. It's the lowest in the other methods too.", "In ωB97M-V the lowest dissociative attachment here is e⁻ + HfCp(OMe)2 → Hf(OMe)2 + Cp⁻, at 2.30 eV. It's the lowest in the other methods too."]}, "structures": [{"species": "HfCp(OMe)2", "spin": "doublet", "⟨S²⟩_in_ωB97M-V": 0.75, "in_ωB97X-D3(BJ)": {"parts": [{"part": "Hf", "count": 1, "Hirshfeld_charge_e": 0.53, "Hirshfeld_spin": 0.84}, {"part": "Cp", "count": 1, "distances_Å": {"Hf–C": [2.482, 2.486, 2.487, 2.534, 2.535]}, "Hirshfeld_charge_e": -0.08, "Hirshfeld_spin": 0.13}, {"part": "OMe", "count": 2, "distances_Å": {"Hf–O": 1.932}, "Hirshfeld_charge_e": -0.22, "Hirshfeld_spin": 0.01}], "angles_degrees": {"Cp–Hf–O": [121, 125], "O–Hf–O": [114]}, "zero_point_energy_eV": 4.558, "atoms_Å": "Hf 0.000 0.000 0.000; C -2.186 0.698 -0.955; C -2.450 0.195 0.349; C -2.151 -1.195 0.358; C -1.754 -1.558 -0.961; C -1.775 -0.400 -1.764; H -2.331 1.723 -1.293; H -2.781 0.783 1.205; H -2.264 -1.874 1.203; H -1.449 -2.555 -1.282; H -1.490 -0.344 -2.815; C 2.431 -1.241 -1.880; O 1.500 -0.665 -1.020; H 1.931 -1.801 -2.692; H 3.088 -1.942 -1.335; H 3.069 -0.465 -2.342; C 0.810 1.822 2.656; O 0.513 1.055 1.533; H 1.368 1.228 3.401; H -0.113 2.194 3.137; H 1.429 2.695 2.382"}}, {"species": "HfCp(OMe)2⁺", "spin": "singlet", "spins_relaxed": ["singlet", "triplet"], "starts_relaxed": {"by the learned potential": 60, "by DFT": 4}, "in_ωB97X-D3(BJ)": {"parts": [{"part": "Hf", "count": 1, "Hirshfeld_charge_e": 0.98}, {"part": "Cp", "count": 1, "distances_Å": {"Hf–C": [2.454, 2.457, 2.473, 2.474, 2.482]}, "Hirshfeld_charge_e": 0.21}, {"part": "OMe", "count": 2, "distances_Å": {"Hf–O": 1.886}, "Hirshfeld_charge_e": -0.1}], "angles_degrees": {"Cp–Hf–O": [123], "O–Hf–O": [113]}, "zero_point_energy_eV": 4.602, "atoms_Å": "Hf 0.000 0.000 0.000; C -2.190 0.720 -0.851; C -2.429 0.225 0.458; C -2.113 -1.159 0.463; C -1.736 -1.534 -0.865; C -1.783 -0.376 -1.674; H -2.351 1.748 -1.186; H -2.761 0.811 1.316; H -2.204 -1.833 1.318; H -1.463 -2.537 -1.195; H -1.552 -0.328 -2.740; C 2.502 -1.214 -1.781; O 1.460 -0.667 -0.991; H 2.076 -1.817 -2.598; H 3.143 -1.849 -1.152; H 3.108 -0.399 -2.204; C 0.824 1.812 2.636; O 0.518 1.033 1.490; H 1.419 1.210 3.339; H -0.106 2.136 3.127; H 1.406 2.694 2.333"}}, {"species": "HfCp(OMe)2⁻", "spin": "singlet", "spins_relaxed": ["singlet", "triplet"], "starts_relaxed": {"by the learned potential": 60, "by DFT": 4}, "in_ωB97X-D3(BJ)": {"parts": [{"part": "Hf", "count": 1, "Hirshfeld_charge_e": 0.21}, {"part": "Cp", "count": 1, "distances_Å": {"Hf–C": [2.444, 2.483, 2.483, 2.606, 2.607]}, "Hirshfeld_charge_e": -0.49}, {"part": "OMe", "count": 2, "distances_Å": {"Hf–O": 1.968}, "Hirshfeld_charge_e": -0.35}], "angles_degrees": {"Cp–Hf–O": [115, 130], "O–Hf–O": [115]}, "zero_point_energy_eV": 4.478, "atoms_Å": "Hf 0.000 0.000 0.000; C -2.440 -0.144 -0.030; C -1.983 -1.478 0.221; C -1.412 -1.950 -0.998; C -1.461 -0.922 -1.952; C -2.064 0.228 -1.361; H -2.910 0.514 0.704; H -2.155 -2.071 1.117; H -0.930 -2.921 -1.133; H -1.025 -0.959 -2.952; H -2.305 1.157 -1.873; C 2.398 -1.435 -1.703; O 1.654 -0.676 -0.825; H 3.007 -0.796 -2.376; H 1.758 -2.073 -2.349; H 3.096 -2.110 -1.165; C 0.654 2.234 2.376; O 0.256 1.331 1.415; H 1.747 2.185 2.559; H 0.150 2.043 3.346; H 0.417 3.276 2.077"}}], "notes_on_the_results": {"doubts": ["In ωB97M-V, HfCp(OMe) is a mixture of spins (⟨S²⟩ is 0.26, against 0.00 for a pure singlet), and no energy is corrected for that.", "In the reference determinant of B2GP-PLYP-D3(BJ), HfCp(OMe)⁻ is a mixture of spins (⟨S²⟩ is 0.94, against 0.75 for a pure doublet), which makes B2GP-PLYP-D3(BJ) less sure.", "HfCp(OMe)2⁻ holds its electron so weakly that more diffuse functions might bind it markedly more."]}, "run_times": ["ωB97X-D3(BJ) relaxations of a neutral species, with its vibrations, and its single points in four functionals and with spin–orbit coupling, and its ions at that structure, its Hartree–Fock orbitals and its dipole in small fields, in PySCF (21 atoms): 1,399 s on 16 vCPUs (Intel Xeon).", "search over the ions' shapes, conformers and spins, with the learned potential OrbMol-v2, 5 runs (5 to 21 atoms): 28 to 242 s each on 4 vCPUs (AMD EPYC).", "ωB97X-D3(BJ) relaxations of a cation, with its vibrations, and its single points in four functionals and with spin–orbit coupling, in PySCF (21 atoms): 756 s on 16 vCPUs (AMD EPYC).", "ωB97X-D3(BJ) relaxations of an anion, with its vibrations, and its single points in four functionals and with spin–orbit coupling, in PySCF (21 atoms): 1,385 s on 16 vCPUs (AMD EPYC).", "search over shapes, conformers and spins, with the learned potential OrbMol-v2, 2 runs (11 to 16 atoms): 39 to 63 s each on 4 vCPUs (AMD EPYC).", "ωB97X-D3(BJ) relaxations of a neutral species, with its vibrations, and its single points in four functionals and with spin–orbit coupling, and its ions at that structure, its Hartree–Fock orbitals and its dipole in small fields, in PySCF, 2 runs (11 to 16 atoms): 1,083 to 2,590 s each on 8 vCPUs (AMD EPYC, Intel Xeon).", "ωB97X-D3(BJ) relaxations of a cation, with its vibrations, and its single points in four functionals and with spin–orbit coupling, in PySCF, 2 runs (11 to 16 atoms): 770 to 1,076 s each on 8 vCPUs (AMD EPYC).", "ωB97X-D3(BJ) relaxations of an anion, with its vibrations, and its single points in four functionals and with spin–orbit coupling, in PySCF, 2 runs (11 to 16 atoms): 1,166 to 1,777 s each on 8 vCPUs (AMD EPYC).", "ωB97X-D3(BJ) relaxations of a neutral species, with its vibrations, and its single points in four functionals and with spin–orbit coupling, and its ions at that structure, its Hartree–Fock orbitals and its dipole in small fields, in PySCF, 2 runs (5 to 10 atoms): 64 to 519 s each on 4 vCPUs (AMD EPYC).", "ωB97X-D3(BJ) relaxations of a cation, with its vibrations, and its single points in four functionals and with spin–orbit coupling, in PySCF, 2 runs (5 to 10 atoms): 71 to 537 s each on 4 vCPUs (AMD EPYC).", "ωB97X-D3(BJ) relaxations of an anion, with its vibrations, and its single points in four functionals and with spin–orbit coupling, in PySCF, 2 runs (5 to 10 atoms): 70 to 441 s each on 4 vCPUs (AMD EPYC)."]}